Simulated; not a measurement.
{"formula": "C25H20N2O8", "space_group": "P1", "property": "spin–orbit splittings at the band edges", "method": {"name": "r²SCAN with spin–orbit coupling", "program": "dft", "known_error": "In our tests on 11 semiconductors with no atom heavier than tellurium, r²SCAN's split-off energies were typically 5% under the measured ones (in Carrier and Wei, arXiv:cond-mat/0403409), while its gaps are usually too narrow, and its spin splittings have had only one test against measurement (Sakano et al., arXiv:1205.3005)."}, "notes": ["The bands, and so the gap, were made self-consistent with spin–orbit coupling, with no atom moved.", "Coordinates of k are in the reciprocal axes of the conventional cell."], "caution": "The crystal's structure or ground state is in some doubt; see the notes after the results.", "values": {"r²SCAN_gap_without_the_coupling_eV": 1.85, "r²SCAN_gap_with_the_coupling_eV": 1.85, "valence_top_at": "zone-boundary point k = (0, 0, 0.5)", "conduction_bottom_at": "zone-boundary point k = (0, 0, 0.5)", "valence_spin_splitting_meV": 0, "valence_spin_splitting_coefficient_α_eV_Å": "under 0.05", "conduction_spin_splitting_meV": 0, "conduction_spin_splitting_coefficient_α_eV_Å": "under 0.05"}, "structure": {"cell": {"a": 6.321, "b": 7.002, "c": 12.116, "alpha": 98.79, "beta": 99.58, "gamma": 91.02}, "sites": [["C", "1a", 0, 0, 0], ["C", "1a", 0.0231, 0.4841, 0.5055], ["C", "1a", 0.0288, 0.5337, 0.3128], ["C", "1a", 0.0189, 0.2007, 0.0202], ["C", "1a", 0.1221, 0.5618, 0.4269], ["C", "1a", 0.3518, 0.0601, 0.4687], ["C", "1a", 0.3751, 0.0717, 0.6685], ["C", "1a", 0.411, 0.958, 0.7638], ["C", "1a", 0.4122, 0.7565, 0.7464], ["C", "1a", 0.4396, 0.6575, 0.8381], ["C", "1a", 0.4451, 0.0614, 0.8738], ["C", "1a", 0.4704, 0.7637, 0.9464], ["C", "1a", 0.477, 0.9649, 0.9661], ["C", "1a", 0.5425, 0.2105, 0.3333], ["C", "1a", 0.5698, 0.1125, 0.4414], ["C", "1a", 0.7021, 0.9328, 0.4238], ["C", "1a", 0.6956, 0.2738, 0.5312], ["C", "1a", 0.742, 0.3404, 0.3521], ["C", "1a", 0.8345, 0.3728, 0.4665], ["C", "1a", 0.8369, 0.4241, 0.2747], ["C", "1a", 0.8614, 0.3059, 0.7241], ["C", "1a", 0.9173, 0.9924, 0.8005], ["C", "1a", 0.9255, 0.1946, 0.8185], ["C", "1a", 0.9527, 0.8935, 0.8918], ["C", "1a", 0.9792, 0.2976, 0.928], ["H", "1a", 0.0611, 0.2772, 0.1059], ["H", "1a", 0.093, 0.5057, 0.5945], ["H", "1a", 0.1051, 0.5987, 0.253], ["H", "1a", 0.2727, 0.6454, 0.4548], ["H", "1a", 0.2632, 0.9544, 0.4004], ["H", "1a", 0.2566, 0.1868, 0.4834], ["H", "1a", 0.3918, 0.6767, 0.6613], ["H", "1a", 0.3979, 0.2954, 0.3272], ["H", "1a", 0.4364, 0.5014, 0.8248], ["H", "1a", 0.446, 0.2175, 0.8866], ["H", "1a", 0.5037, 0.043, 0.0518], ["H", "1a", 0.5253, 0.103, 0.2566], ["H", "1a", 0.5854, 0.3751, 0.5669], ["H", "1a", 0.6155, 0.8267, 0.3549], ["H", "1a", 0.7352, 0.8652, 0.4998], ["H", "1a", 0.763, 0.405, 0.186], ["H", "1a", 0.8554, 0.9696, 0.4002], ["H", "1a", 0.878, 0.912, 0.7155], ["H", "1a", 0.9408, 0.7374, 0.8782], ["H", "1a", 0.9863, 0.4539, 0.9407], ["O", "1a", 0.0022, 0.7184, 0.0771], ["O", "1a", 0.0832, 0.9884, 0.192], ["O", "1a", 0.3493, 0.2449, 0.6828], ["O", "1a", 0.3757, 0.9634, 0.5682], ["O", "1a", 0.4889, 0.4832, 0.0262], ["O", "1a", 0.5131, 0.7572, 0.1388], ["O", "1a", 0.8096, 0.1894, 0.6244], ["O", "1a", 0.8481, 0.4803, 0.7368], ["N", "1a", 0.0313, 0.8955, 0.097], ["N", "1a", 0.4933, 0.6606, 0.0442]], "relaxed_in": "r²SCAN+rVV10", "starting_structure": "a measured one from the Crystallography Open Database"}, "ground_state": {"method": "r²SCAN+rVV10", "program": "dft", "energy_above_hull_meV_per_atom": 331, "magnetic_order": "none"}, "notes_on_the_results": {"notes": ["Without the coupling, neither edge is a threefold level that lies clear of the other bands, so no split-off energy is given.", "Spins at the valence edge: the band's two branches lie within 1 meV of each other. Near the zone-boundary point k = (0, 0, 0.5) they have no splitting that is linear in k, or one with a coefficient under 0.05 eV Å.", "Spins at the conduction edge: the band's two branches lie within 1 meV of each other. Near the zone-boundary point k = (0, 0, 0.5) they have no splitting that is linear in k, or one with a coefficient under 0.05 eV Å.", "The remaining notes are on the crystal's structure and ground state.", "Its volume ends 8% smaller than in the measured structure from which it began. The calculation leaves out thermal and zero-point expansion.", "In our tests on crystals of molecules, so narrow a gap in r²SCAN+rVV10 was typically 25 to 40% narrower than HSE06's, which may itself be too narrow."]}, "run_times": {"this_property": ["r²SCAN single point, 2 runs (55 atoms): 8 s (24 k-points) and 27 s (90 k-points) on 16 vCPUs (AMD EPYC).", "r²SCAN single point with band energies, 2 runs (55 atoms, 24 k-points): 26 s (bands at 24 k-points) and 47 s (bands at 104 k-points) on 16 vCPUs.", "r²SCAN+SOC single point with band energies (55 atoms, 24 k-points, with a search for the band edges over many further k-points): 1.8 min on 16 vCPUs (AMD EPYC).", "Together these used 58 vCPU-minutes."]}}